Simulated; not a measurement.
{"series": "The ions of FeX3, in the gas", "what_changes": "the ligand X", "about": "These values are gathered from the members' own records, and the series may have further members that aren't given here. A pair of members is compared in the methods that have both. The methods disagree on it if two put it in opposite orders, each by more than any stated margin, and it's otherwise too close to tell if one is within that margin. Signs are counted likewise. A percentage is null where the mean size is within the margin. Agreement between methods doesn't show that they're right.", "quantities": [{"quantity": "the vertical ionisation energy, in eV", "methods_and_checks": ["Single points in PySCF, in a triple-zeta basis with diffuse functions (quadruple zeta for CCSD(T)), on ωB97X-D3(BJ) structures, with a shared spin–orbit shift and, unless the value is vertical, zero-point energy. A member may never have been made. The check that follows covers only the members that are marked as within it. On 24 measured vertical ionisation energies of transition metals' compounds (d⁰ and d¹⁰ halides and oxides, metallocenes and two carbonyls), ωB97M-V is off by a mean of 0.22 eV (2.3%), which passes the limit of 5% that was set beforehand, as do its trends."], "members": [{"member": "FeF3 (X = F)", "note": "CCSD(T) is unsure, since its triples move it by 0.69 eV for this value. In the reference determinant of CCSD(T), FeF3⁺ at the neutral's structure is a mixture of spins (⟨S²⟩ is 6.58, against 6.00 for a pure quintet), which makes CCSD(T) and B2GP-PLYP-D3(BJ) less sure.", "ωB97M-V": 13.47, "PBE0-D3(BJ)": 13.17, "r²SCAN-D4": 12.37, "B2GP-PLYP-D3(BJ)": 14.06, "CCSD(T)": 13.65}, {"member": "FeCl3 (X = Cl)", "ωB97M-V": 11.49, "PBE0-D3(BJ)": 11.15, "r²SCAN-D4": 10.97, "B2GP-PLYP-D3(BJ)": 11.31, "CCSD(T)": 11.56}, {"member": "FeI3 (X = I)", "ωB97M-V": 9.17, "PBE0-D3(BJ)": 8.97, "r²SCAN-D4": 8.89, "B2GP-PLYP-D3(BJ)": 8.95, "CCSD(T)": 9.15}, {"member": "Fe(OAc)3 (X = OAc, acetato)", "note": "In the reference determinant of B2GP-PLYP-D3(BJ), Fe(OAc)3⁺ at the neutral's structure is a mixture of spins (⟨S²⟩ is 6.89, against 6.00 for a pure quintet), which makes B2GP-PLYP-D3(BJ) less sure.", "ωB97M-V": 10.13, "PBE0-D3(BJ)": 9.62, "r²SCAN-D4": 8.88, "B2GP-PLYP-D3(BJ)": 10.56}, {"member": "Fe(acac)3 (X = acac, acetylacetonato)", "note": "In ωB97M-V, Fe(acac)3⁺ at the neutral's structure is a mixture of spins (⟨S²⟩ is 7.00, against 6.00 for a pure quintet), and no energy is corrected for that. In r²SCAN-D4, Fe(acac)3⁺ at the neutral's structure slid away from the electronic state that it started in. Its own record has more doubts.", "ωB97M-V": 8.09, "PBE0-D3(BJ)": 7.76, "r²SCAN-D4": 7.23, "B2GP-PLYP-D3(BJ)": 8.18}], "agreement": {"margin": 0.05, "all methods": {"on_each_member's_sign": {"agree": 5, "disagree": 0}, "on_each_pair's_order": {"agree": 9, "disagree": 0, "too_close_to_tell": 1}}, "PBE0-D3(BJ) against ωB97M-V": {"on_each_member's_sign": {"agree": 5, "disagree": 0}, "on_each_pair's_order": {"agree": 10, "disagree": 0}, "mean_difference": -0.336, "mean_absolute_difference_as_percent_of_the_mean_size": 3.2, "mean_absolute_difference_in_changes_between_members_as_percent_of_their_mean_size": 5.0}, "r²SCAN-D4 against ωB97M-V": {"on_each_member's_sign": {"agree": 5, "disagree": 0}, "on_each_pair's_order": {"agree": 9, "disagree": 0, "too_close_to_tell": 1}, "mean_difference": -0.802, "mean_absolute_difference_as_percent_of_the_mean_size": 7.7, "mean_absolute_difference_in_changes_between_members_as_percent_of_their_mean_size": 19.3}, "B2GP-PLYP-D3(BJ) against ωB97M-V": {"on_each_member's_sign": {"agree": 5, "disagree": 0}, "on_each_pair's_order": {"agree": 10, "disagree": 0}, "mean_difference": 0.142, "mean_absolute_difference_as_percent_of_the_mean_size": 2.9, "mean_absolute_difference_in_changes_between_members_as_percent_of_their_mean_size": 17.0}, "CCSD(T) against ωB97M-V": {"on_each_member's_sign": {"agree": 3, "disagree": 0}, "on_each_pair's_order": {"agree": 3, "disagree": 0}, "mean_difference": 0.0767, "mean_absolute_difference_as_percent_of_the_mean_size": 0.8, "mean_absolute_difference_in_changes_between_members_as_percent_of_their_mean_size": 4.7}}}, {"quantity": "the adiabatic ionisation energy, in eV", "methods_and_checks": ["Single points in PySCF, in a triple-zeta basis with diffuse functions (quadruple zeta for CCSD(T)), on ωB97X-D3(BJ) structures, with a shared spin–orbit shift and, unless the value is vertical, zero-point energy. A member may never have been made. Each ion has the lowest form that any start reached. Other isomers weren't searched for, and may lie lower. The check that follows covers only the members that are marked as within it. On 23 measured adiabatic ionisation energies of transition metals' compounds (small oxides, carbonyls, Cp compounds and three monofluorides), ωB97M-V is off by a mean of 0.22 eV (2.9%), which passes the limit of 5% that was set beforehand, as do its trends."], "members": [{"member": "FeF3 (X = F)", "note": "CCSD(T) is unsure, since its triples move it by 0.87 eV for this value.", "ωB97M-V": 12.77, "PBE0-D3(BJ)": 12.53, "r²SCAN-D4": 11.8, "B2GP-PLYP-D3(BJ)": 13.21, "CCSD(T)": 12.85}, {"member": "FeCl3 (X = Cl)", "note": "The methods disagree on the spin of FeCl3⁺: the septet is lower in B2GP-PLYP-D3(BJ), by up to 0.07 eV. The relaxed FeCl3⁺ is taken as the quintet in every method. In ωB97M-V, FeCl3⁺ is a mixture of spins (⟨S²⟩ is 6.83, against 6.00 for a pure quintet), and no energy is corrected for that.", "ωB97M-V": 11.18, "PBE0-D3(BJ)": 10.99, "r²SCAN-D4": 10.85, "B2GP-PLYP-D3(BJ)": 11.21, "CCSD(T)": 11.23}, {"member": "FeI3 (X = I)", "note": "FeI3⁺ has 1 new I–I contact at a bonding distance (2.66 Å). So this value isn't comparable with an intact ion's. ωB97M-V is 0.36 eV from CCSD(T) for this value, so the main value is unsure. In r²SCAN-D4 the adiabatic ionisation energy is above the vertical one, by up to 0.52 eV in electronic energy, which a method's own lowest structures and states couldn't give. These are single points on ωB97X-D3(BJ)'s, so at least one of the two values is poor there.", "ωB97M-V": 8.75, "PBE0-D3(BJ)": 9.01, "r²SCAN-D4": 9.55, "B2GP-PLYP-D3(BJ)": 8.95, "CCSD(T)": 9.12}, {"member": "Fe(OAc)3 (X = OAc, acetato)", "note": "In the reference determinant of B2GP-PLYP-D3(BJ), Fe(OAc)3⁺ is a mixture of spins (⟨S²⟩ is 2.27, against 2.00 for a pure triplet), which makes B2GP-PLYP-D3(BJ) less sure.", "ωB97M-V": 9.37, "PBE0-D3(BJ)": 9.12, "r²SCAN-D4": 8.26, "B2GP-PLYP-D3(BJ)": 9.21}, {"member": "Fe(acac)3 (X = acac, acetylacetonato)", "note": "The methods disagree on the spin of Fe(acac)3⁺: the quintet is lower in ωB97M-V, by up to 0.16 eV. The relaxed Fe(acac)3⁺ is taken as the triplet in every method. The methods disagree on the spin of Fe(acac)3⁺: the septet is lower in ωB97M-V, by up to 0.16 eV. The relaxed Fe(acac)3⁺ is taken as the triplet in every method. Its own record has more doubts.", "ωB97M-V": 7.71, "PBE0-D3(BJ)": 7.46, "r²SCAN-D4": 6.42, "B2GP-PLYP-D3(BJ)": 7.45}], "agreement": {"margin": 0.05, "all methods": {"on_each_member's_sign": {"agree": 5, "disagree": 0}, "on_each_pair's_order": {"agree": 9, "disagree": 1}}, "PBE0-D3(BJ) against ωB97M-V": {"on_each_member's_sign": {"agree": 5, "disagree": 0}, "on_each_pair's_order": {"agree": 10, "disagree": 0}, "mean_difference": -0.134, "mean_absolute_difference_as_percent_of_the_mean_size": 2.4, "mean_absolute_difference_in_changes_between_members_as_percent_of_their_mean_size": 8.6}, "r²SCAN-D4 against ωB97M-V": {"on_each_member's_sign": {"agree": 5, "disagree": 0}, "on_each_pair's_order": {"agree": 9, "disagree": 1}, "mean_difference": -0.58, "mean_absolute_difference_as_percent_of_the_mean_size": 9.0, "mean_absolute_difference_in_changes_between_members_as_percent_of_their_mean_size": 39.5}, "B2GP-PLYP-D3(BJ) against ωB97M-V": {"on_each_member's_sign": {"agree": 5, "disagree": 0}, "on_each_pair's_order": {"agree": 10, "disagree": 0}, "mean_difference": 0.05, "mean_absolute_difference_as_percent_of_the_mean_size": 2.2, "mean_absolute_difference_in_changes_between_members_as_percent_of_their_mean_size": 14.0}, "CCSD(T) against ωB97M-V": {"on_each_member's_sign": {"agree": 3, "disagree": 0}, "on_each_pair's_order": {"agree": 3, "disagree": 0}, "mean_difference": 0.167, "mean_absolute_difference_as_percent_of_the_mean_size": 1.5, "mean_absolute_difference_in_changes_between_members_as_percent_of_their_mean_size": 8.0}}}, {"quantity": "the adiabatic electron affinity, in eV", "methods_and_checks": ["Single points in PySCF, in a triple-zeta basis with diffuse functions (quadruple zeta for CCSD(T)), on ωB97X-D3(BJ) structures, with a shared spin–orbit shift and, unless the value is vertical, zero-point energy. A member may never have been made. Each ion has the lowest form that any start reached. Other isomers weren't searched for, and may lie lower. The check that follows covers only the members that are marked as within it. On 36 measured adiabatic electron affinities of transition metals' compounds (mostly oxides and carbonyls, with only two halides), ωB97M-V is off by a mean of 0.20 eV (9.8%), which passes the limit of 12% that was set beforehand, as do its trends."], "members": [{"member": "FeF3 (X = F)", "ωB97M-V": 3.51, "PBE0-D3(BJ)": 3.25, "r²SCAN-D4": 2.97, "B2GP-PLYP-D3(BJ)": 3.5, "CCSD(T)": 3.24}, {"member": "FeCl3 (X = Cl)", "ωB97M-V": 4.31, "PBE0-D3(BJ)": 3.97, "r²SCAN-D4": 3.59, "B2GP-PLYP-D3(BJ)": 4.24, "CCSD(T)": 4.02}, {"member": "FeI3 (X = I)", "note": "ωB97M-V is 0.43 eV from CCSD(T) for this value, so the main value is unsure.", "ωB97M-V": 4.51, "PBE0-D3(BJ)": 4.06, "r²SCAN-D4": 3.61, "B2GP-PLYP-D3(BJ)": 4.2, "CCSD(T)": 4.07}, {"member": "Fe(OAc)3 (X = OAc, acetato)", "ωB97M-V": 2.62, "PBE0-D3(BJ)": 2.41, "r²SCAN-D4": 1.94, "B2GP-PLYP-D3(BJ)": 2.66}, {"member": "Fe(acac)3 (X = acac, acetylacetonato)", "note": "It's within the check. ", "ωB97M-V": 1.98, "PBE0-D3(BJ)": 1.76, "r²SCAN-D4": 1.48, "B2GP-PLYP-D3(BJ)": 1.93}], "agreement": {"margin": 0.05, "all methods": {"on_each_member's_sign": {"agree": 5, "disagree": 0}, "on_each_pair's_order": {"agree": 9, "disagree": 0, "too_close_to_tell": 1}}, "PBE0-D3(BJ) against ωB97M-V": {"on_each_member's_sign": {"agree": 5, "disagree": 0}, "on_each_pair's_order": {"agree": 10, "disagree": 0}, "mean_difference": -0.296, "mean_absolute_difference_as_percent_of_the_mean_size": 8.7, "mean_absolute_difference_in_changes_between_members_as_percent_of_their_mean_size": 8.9}, "r²SCAN-D4 against ωB97M-V": {"on_each_member's_sign": {"agree": 5, "disagree": 0}, "on_each_pair's_order": {"agree": 9, "disagree": 0, "too_close_to_tell": 1}, "mean_difference": -0.668, "mean_absolute_difference_as_percent_of_the_mean_size": 19.7, "mean_absolute_difference_in_changes_between_members_as_percent_of_their_mean_size": 14.5}, "B2GP-PLYP-D3(BJ) against ωB97M-V": {"on_each_member's_sign": {"agree": 5, "disagree": 0}, "on_each_pair's_order": {"agree": 9, "disagree": 0, "too_close_to_tell": 1}, "mean_difference": -0.08, "mean_absolute_difference_as_percent_of_the_mean_size": 2.8, "mean_absolute_difference_in_changes_between_members_as_percent_of_their_mean_size": 11.3}, "CCSD(T) against ωB97M-V": {"on_each_member's_sign": {"agree": 3, "disagree": 0}, "on_each_pair's_order": {"agree": 2, "disagree": 0, "too_close_to_tell": 1}, "mean_difference": -0.333, "mean_absolute_difference_as_percent_of_the_mean_size": 8.1, "mean_absolute_difference_in_changes_between_members_as_percent_of_their_mean_size": 17.0}}}, {"quantity": "the peak of the total cross section for ionisation by electrons, in Å²", "methods_and_checks": ["The binary-encounter-Bethe (BEB) model, on PySCF's Hartree–Fock orbitals with its threshold moved to DFT's ionisation energy, or on G₀W₀'s levels from ωB97X-D3(BJ). Both have core potentials beyond Ne. On 1 measured peak cross section of a transition metal's compound, BEB on Hartree–Fock's levels is off by 0.30 Å² (2.0%), but that is too few to judge."], "members": [{"member": "FeF3 (X = F)", "BEB on Hartree–Fock's levels": 5.59, "BEB on G₀W₀'s levels": 6.81}, {"member": "FeCl3 (X = Cl)", "BEB on Hartree–Fock's levels": 11.4, "BEB on G₀W₀'s levels": 13.0}, {"member": "FeI3 (X = I)", "BEB on Hartree–Fock's levels": 17.6, "BEB on G₀W₀'s levels": 19.4}, {"member": "Fe(OAc)3 (X = OAc, acetato)", "BEB on Hartree–Fock's levels": 22.3, "BEB on G₀W₀'s levels": 26.3}, {"member": "Fe(acac)3 (X = acac, acetylacetonato)", "BEB on Hartree–Fock's levels": 44.7, "BEB on G₀W₀'s levels": 52.1}], "agreement": {"BEB on G₀W₀'s levels against BEB on Hartree–Fock's levels": {"on_each_member's_sign": {"agree": 5, "disagree": 0}, "on_each_pair's_order": {"agree": 10, "disagree": 0}, "mean_difference": 3.2, "mean_absolute_difference_as_percent_of_the_mean_size": 15.8, "mean_absolute_difference_in_changes_between_members_as_percent_of_their_mean_size": 16.6}}}, {"quantity": "the mean static electronic polarisability, in Å³", "methods_and_checks": ["ωB97M-V without its VV10 term, in PySCF, with all electrons in x2c-TZVPPall and diffuse functions. The polarisability is the electronic part alone, from the dipole in small static fields. The check that follows covers only the members that are marked as within it. On 16 measured polarisabilities (of hydrides, halides, three metallocenes and OsO4), ωB97M-V is off by a mean of 0.31 Å³ (3.6%), which passes the limit of 6% that was set beforehand, as do its trends."], "members": [{"member": "FeF3 (X = F)", "ωB97M-V": 4.31}, {"member": "FeCl3 (X = Cl)", "ωB97M-V": 11.7}, {"member": "FeI3 (X = I)", "ωB97M-V": 23.2}, {"member": "Fe(OAc)3 (X = OAc, acetato)", "ωB97M-V": 18.0}, {"member": "Fe(acac)3 (X = acac, acetylacetonato)", "ωB97M-V": 36.9}]}]}